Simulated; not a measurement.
{"formula": "CsAuBr3", "space_group": "I4/mmm", "property": "the paramagnet's gap, local moments and mass enhancement, from its d electrons' repulsion", "method": {"name": "DFT+DMFT, starting from the crystal as relaxed in r²SCAN+rVV10", "program": "w2dynamics 1.1.5; Quantum ESPRESSO 7.5; TRIQS 4.0.2", "settings": {"double_counting": "following", "kelvin": 600, "anion_u": true}, "run_in": "r²SCAN+DMFT at 600 K", "by_quantity": ["band gap: r²SCAN+DMFT at 600 K, paramagnetic"], "in_general": "Dynamical mean-field theory solves open d shells' density–density repulsion by quantum Monte Carlo, without magnetic order, spin–orbit coupling or correlations between atoms. It starts from DFT, with a fixed U lowering anions' p levels. U is from linear response (±0.5 eV), and J 70% of the atom's. Gaps are mostly within 1 eV of measurement (Fe₂O₃'s is nearly doubled), γ within about threefold. Some Mott insulators stay metallic. Its bands are r²SCAN's, or PBEsol's if that loop fails, lets a d count run away or loses a high spin. In our tests, whose pseudopotentials kept their model core charges, its gaps on r²SCAN's and PBEsol's bands differed by up to about 0.8 eV, either way. On r²SCAN's bands with those pseudopotentials, over a third of the high-spin oxides of Mn, Fe and Co didn't settle, and so got no values. On PBEsol's, the fluoride MnF₂'s gap is 2 to 4 eV too narrow. Quantum ESPRESSO gives the bands and U. TRIQS gives the orbitals and lattice sums, and w2dynamics the Monte Carlo, which TRIQS repeats. Our own scripts run the loop, fit the self-energy, and derive gaps, masses and γ.", "caveats": ["A broad band may give none, though it holds many states. The gap is found from a self-energy that is continued from imaginary frequencies, so gaps that differ by under about 0.4 eV may differ only by noise.", "Hund's coupling, the double counting and the use of a U on anions were chosen here to suit measured gaps, masses and heat capacities, perhaps including this crystal's."]}, "structure": {"cell": {"a": 7.677, "c": 11.26}, "sites": [["Cs", "4d", 0, 0.5, 0.25], ["Au", "2a", 0, 0, 0], ["Au", "2b", 0, 0, 0.5], ["Br", "4e", 0, 0, 0.2174], ["Br", "8h", 0.2704, 0.2704, 0]], "relaxed_in": "r²SCAN+rVV10", "starting_structure": "a calculated one from the Materials Project"}, "values": {"paramagnet's_state_by_DMFT_(insulator_semimetal_bad_metal_damped_metal_or_Fermi_liquid)": "insulator", "paramagnet's_gap_by_DMFT_in_eV": 0.5, "magnetic_ions'_share_of_the_states_at_the_poorer_edge_of_the_gap_by_DMFT_taken_as_0_if_there_is_no_gap_or_a_wide_band_sets_it_in_%": 0, "mass_enhancement_by_DMFT": null, "electronic_heat_capacity_coefficient_γ_by_DMFT_per_formula_unit_in_mJ/(mol_K²)": null, "paramagnet's_largest_lasting_local_moment_along_one_axis_by_DMFT_in_μB": 0, "largest_instantaneous_local_moment_along_one_axis_by_DMFT_in_μB": 0.66}, "notes_on_the_results": {"notes": ["DFT+DMFT of the paramagnet at 600 K, by w2dynamics and TRIQS on Quantum ESPRESSO's r²SCAN bands without spin (with a GGA's pseudopotentials, remade without their model core charges). The p levels are lowered by a fixed U, from linear response in other compounds: 3 eV on Br. The d shells have U from linear response in PBEsol and J at 70% of the free atom's: 5.5 and 0.66 eV for Au1; 4.9 and 0.66 eV for Au2. Spin–orbit coupling is left out, though in Au it can decide the state.", "The paramagnet is an insulator, with a gap of 0.5 eV, where the bands have a gap of 0.3 eV. In their nearest 0.5 eV, the main bodies of states are 22% Au1 d and 4% Au2 d on the filled side and 6% Au1 d and 23% Au2 d on the empty one.", "Au1's d shell holds 9.77 electrons with its share of the bonds (9.61 in the bands), and that number fluctuates by ±0.44. Electrons in each orbital, lowest level first (z lies about along the site's two shortest bonds, and x across those, towards a neighbouring Br): t₂g (dxy) 2.00; t₂g (dxz and dyz) 2.00 × 2; eg (dx²−y²) 1.95; eg (dz²) 1.82.", "Au1's moment is 0.47 μB at any instant, as a root mean square along one axis, and 0.00 μB of that lasts rather than being screened. Its d states peak at about −4.8 eV from the middle of the gap.", "Au2's d shell holds 9.51 electrons with its share of the bonds (9.43 in the bands), and that number fluctuates by ±0.58. Electrons in each orbital, lowest level first (x and y lie about along the site's four shortest bonds): dxy 2.00; dxz and dyz 2.00 × 2; dz² 1.96; dx²−y² 1.55.", "Au2's moment is 0.66 μB at any instant, as a root mean square along one axis, and 0.00 μB of that lasts rather than being screened. Its d states peak at about −5.5, −4.5 and −2.3 eV from the middle of the gap. Peaks that lie over 1 eV away are rough, and may merge. A broad band may give none, though it holds many states. The gap is found from a self-energy that is continued from imaginary frequencies, so gaps that differ by under about 0.4 eV may differ only by noise."]}, "run_times": {"this_calculation": ["Quantum ESPRESSO, DFPT@PBEsol linear-response Hubbard U with its ground state, 2 runs (10 atoms): 83 s (1 perturbed atom, coarse k- and q-meshes) and 5.7 min (2 perturbed atoms, coarse k-mesh, q-mesh spanning at least 12 Å) on 16 vCPUs (AMD EPYC)."]}}